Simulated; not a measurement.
{"material": "PdSn₄ on ZnSe(110)", "family": "metallic compounds on III–V and II–VI semiconductors", "design": {"semiconductor": "ZnSe", "face": "(110)", "contact": "PdSn4"}, "name": "PdSn₄ on ZnSe(110)", "semiconductor": "ZnSe", "semiconductor_face": "(110)", "contact": "PdSn4", "contact_structure": "relaxed from COD 1536196", "contact_space_group": "Ccce", "spin": "none, so any magnetic order is left out", "terminating_element": null, "segregated_element": null, "method": "Periodic cells of alternating semiconductor and contact, each with two interfaces and its own orientation of the contact, which takes the strain. The learned potential PET-MAD chose each cell's endings and arrangement. Our DFT code then relaxed all but the semiconductor's middle in r²SCAN (with that build's own PAW datasets, at 480 eV). That build's own runs of the bulk crystals set its energies and levels against tables of the crystals' lattices, energies of formation and HSE06 band edges. Those tables and the comparison with measurements were made beforehand, with older builds of our DFT code. The potential searched each cell twice, on slabs with 6 and with 12 Å of the contact, and the first structure was kept unless the second was over 0.02 J/m² lower by that potential. A barrier joins r²SCAN's Fermi level to the bulk's HSE06 band edges through the electrostatic potential in that middle, with spin–orbit coupling in the valence edge. It and the interface energy are means of the cell's two interfaces. The interface energy is against the bulk semiconductor and the strained contact, whose strain energy is the learned potential's, at the chemical potentials given, which are in the middle of any range that is left free, and against the pure element for any added atoms. That with no reservoir has each cell at the potentials that favour it least, of those that the two crystals allow. A relaxation has settled once its forces are under 0.12 eV/Å and the next step promises under 0.03 eV, or once they are under 0.35 eV/Å and two steps have gained under 0.03 eV.", "check_against_measurements": {"summary": "This method failed its comparison with measurements on such contacts. Against 47 published barriers of cleanly laid contacts on III–V crystals, nearly all pure metals and two on an antimony-covered face, it was 0.30 eV off (root mean square), and 0.19 eV too low on average. The difference between two contacts on one crystal was 0.22 eV off, which is worse than the 0.17 eV of predicting none, though the difference between two semiconductors under one metal did beat that. These compounds, the ordered alloys and interface energies are unchecked. So these values are this method's, and aren't known to be a real contact's.", "properties": {}}, "notes": ["every interface is clean and at 0 K; the search lets the outer 3 to 4 Å of each crystal mix, which for a reactive metal can take up most or all of the contact, as that may be only 11 Å thick", "the search is short and can miss the lowest arrangement, and the barriers have no image lowering or band bending", "the k-mesh is shifted to leave out the zone's centre, so states at a band's very edge aren't sampled; a negative barrier means that the Fermi level lies in the band, and its size is rough", "VASP supplied the band edges' small steps from the k-mesh to the true extrema, and the spin–orbit shift", "the comparison with measurements above has no II–VI crystal; in a separate one, electron barriers on ZnS, ZnTe and CdTe were nearly 0.4 eV too low"], "caution": "Some of these results are doubtful; see the notes after them.", "electron_barrier_eV": 0.95, "hole_barrier_eV": 1.34, "hse06_band_gap_eV": 2.29, "interface_energy_J_per_m2": 0.65, "interface_energy_with_no_reservoir_J_per_m2": 0.9, "values_are": "means over the cells", "cells_without_a_result": 0, "barrier_standard_error_eV": 0.1, "barrier_standard_error_is": "from the 0.14 eV by which such a contact's cells usually scatter", "chemical_potentials_against_the_elements_eV": {"Zn": -0.85, "Se": -0.85, "Pd": -0.63, "Sn": -0.16}, "cells": [{"contact_face": "(001)", "contact_strains_percent": [5.3, -4.2], "area_angstrom2": 113.5, "formula": "Pd14Se66Sn53Zn61", "electron_barrier_eV": 1.0, "hole_barrier_eV": 1.29, "interface_energy_J_per_m2": 0.61, "rough_electron_barriers_at_the_semiconductors_upper_and_lower_faces_from_the_field_in_its_middle_eV": [1.09, 0.91], "k_mesh": [4, 2, 1], "largest_force_eV_per_angstrom": 0.084, "relaxation_settled": true, "thickest_mixed_layer_angstrom": 0.4, "contact_atoms": 67, "contact_atoms_over_3.6_angstrom_from_the_semiconductors": 47, "structure_from_the_learned_potential": {"lattice_angstrom": [[4.007, 5.667, 0.0], [-12.022, 11.334, 0.0], [-2.212, 0.727, 40.563]], "species": ["Pd", "Pd", "Pd", "Pd", "Sn", "Sn", "Sn", "Sn", "Sn", "Sn", "Sn", "Sn", "Sn", "Sn", "Sn", "Se", "Pd", "Zn", "Se", "Se", "Zn", "Zn", "Se", "Zn", "Zn", "Se", "Se", "Se", "Se", "Se", "Se", "Zn", "Se", "Zn", "Zn", "Zn", "Zn", "Zn", "Zn", "Zn", "Zn", "Zn", "Se", "Se", "Se", "Se", "Se", "Se", "Se", "Se", "Se", "Se", "Zn", "Zn", "Zn", "Zn", "Zn", "Se", "Se", "Se", "Se", "Se", "Zn", "Zn", "Zn", "Zn", "Zn", "Se", "Se", "Se", "Se", "Se", "Zn", "Zn", "Zn", "Zn", "Zn", "Se", "Se", "Se", "Se", "Se", "Zn", "Zn", "Zn", "Zn", "Zn", "Se", "Se", "Se", "Se", "Se", "Zn", "Zn", "Zn", "Zn", "Zn", "Se", "Se", "Se", "Se", "Se", "Zn", "Zn", "Zn", "Zn", "Zn", "Se", "Se", "Se", "Se", "Se", "Zn", "Zn", "Zn", "Zn", "Zn", "Se", "Se", "Se", "Se", "Se", "Zn", "Zn", "Zn", "Zn", "Zn", "Zn", "Zn", "Zn", "Se", "Se", "Zn", "Zn", "Se", "Se", "Se", "Se", "Se", "Se", "Se", "Zn", "Se", "Sn", "Sn", "Sn", "Sn", "Sn", "Sn", "Pd", "Pd", "Pd", "Sn", "Sn", "Sn", "Sn", "Sn", "Sn", "Sn", "Sn", "Sn", "Sn", "Sn", "Sn", "Pd", "Pd", "Pd", "Sn", "Sn", "Sn", "Sn", "Sn", "Sn", "Sn", "Sn", "Sn", "Sn", "Sn", "Sn", "Pd", "Pd", "Pd", "Sn", "Sn", "Sn", "Sn", "Sn", "Sn", "Sn", "Sn", "Sn", "Sn", "Sn", "Sn"], "cartesian_positions_angstrom": [[-3.092, 9.361, -16.508], [-0.416, 3.805, -16.443], [-9.468, 9.483, -16.389], [1.947, 5.275, -16.079], [-6.688, 9.038, -15.76], [-0.69, 8.56, -15.628], [-2.72, 4.908, -15.63], [-10.198, 13.922, -15.276], [-7.74, 15.836, -15.159], [-4.1, 10.955, -14.646], [-6.071, 13.111, -14.474], [-1.243, 1.819, -14.521], [-8.444, 11.225, -14.318], [-3.158, 7.448, -14.275], [-0.051, 5.792, -14.318], [-5.998, 7.103, -13.954], [-10.906, 12.109, -13.52], [-9.978, 14.186, -12.176], [-4.044, 4.249, -12.183], [-7.95, 15.691, -12.068], [-6.022, 14.176, -11.985], [-2.036, 2.902, -12.026], [-4.064, 9.965, -11.999], [-2.02, 8.552, -11.933], [-6.021, 8.457, -11.912], [-7.999, 9.883, -11.939], [0.02, 4.289, -11.973], [-10.005, 12.8, -10.079], [2.021, 7.104, -10.058], [-2.045, 7.039, -10.031], [-6.034, 12.757, -10.01], [-4.014, 5.531, -10.097], [-5.985, 7.03, -9.964], [-7.997, 17.033, -10.001], [-4.024, 11.374, -9.975], [-8.038, 11.354, -9.972], [0.013, 5.714, -9.981], [-2.007, 8.478, -8.021], [-10.012, 14.173, -8.016], [-2.001, 2.83, -8.017], [-6.018, 14.177, -7.996], [-6.002, 8.496, -7.996], [-4.007, 9.912, -8.018], [-8.013, 15.599, -8.024], [-4.012, 4.227, -8.022], [-8.014, 9.91, -8.009], [0.003, 4.255, -8.018], [-6.011, 12.751, -6.011], [-2.004, 7.084, -6.011], [-6.011, 7.084, -6.011], [-10.018, 12.751, -6.011], [2.004, 7.084, -6.011], [-8.014, 11.334, -6.011], [-4.007, 5.667, -6.011], [-4.007, 11.334, -6.011], [-0.0, 0.0, -6.011], [-0.0, 5.667, -6.011], [-8.014, 9.918, -4.007], [-4.007, 4.25, -4.007], [-4.007, 9.918, -4.007], [-8.014, 15.585, -4.007], [-0.0, 4.25, -4.007], [-6.011, 14.168, -4.007], [-2.004, 8.501, -4.007], [-6.011, 8.501, -4.007], [2.004, 2.834, -4.007], [-2.004, 2.834, -4.007], [-6.011, 12.751, -2.004], [-2.004, 7.084, -2.004], [-6.011, 7.084, -2.004], [-10.018, 12.751, -2.004], [2.004, 7.084, -2.004], [-8.014, 11.334, -2.004], [-4.007, 5.667, -2.004], [-4.007, 11.334, -2.004], [-0.0, 0.0, -2.004], [-0.0, 5.667, -2.004], [-8.014, 9.918, -0.0], [-4.007, 4.25, -0.0], [-4.007, 9.918, -0.0], [-8.014, 15.585, -0.0], [-0.0, 4.25, -0.0], [-6.011, 14.168, 0.0], [-2.004, 8.501, 0.0], [-6.011, 8.501, 0.0], [2.004, 2.834, 0.0], [-2.004, 2.834, 0.0], [-6.011, 12.751, 2.004], [-2.004, 7.084, 2.004], [-6.011, 7.084, 2.004], [-10.018, 12.751, 2.004], [2.004, 7.084, 2.004], [-8.014, 11.334, 2.004], [-4.007, 5.667, 2.004], [-4.007, 11.334, 2.004], [-0.0, 0.0, 2.004], [-0.0, 5.667, 2.004], [-8.014, 9.918, 4.007], [-4.007, 4.25, 4.007], [-4.007, 9.918, 4.007], [-8.014, 15.585, 4.007], [-0.0, 4.25, 4.007], [-6.011, 14.168, 4.007], [-2.004, 8.501, 4.007], [-6.011, 8.501, 4.007], [2.004, 2.834, 4.007], [-2.004, 2.834, 4.007], [-6.011, 12.751, 6.011], [-2.004, 7.084, 6.011], [-6.011, 7.084, 6.011], [-10.018, 12.751, 6.011], [2.004, 7.084, 6.011], [-8.014, 11.334, 6.011], [-4.007, 5.667, 6.011], [-4.007, 11.334, 6.011], [-0.0, 0.0, 6.011], [0.0, 5.667, 6.011], [-4.011, 9.893, 7.95], [-8.028, 15.565, 7.957], [-4.024, 4.211, 8.01], [0.026, 4.259, 8.049], [-8.011, 9.926, 8.055], [-1.978, 2.858, 8.0], [-6.029, 8.514, 8.008], [-6.008, 14.18, 8.017], [-2.024, 8.484, 8.008], [-10.007, 14.095, 8.083], [-11.916, 11.486, 9.768], [-4.043, 11.432, 9.806], [-4.073, 5.514, 10.057], [2.009, 7.103, 10.011], [-2.088, 7.012, 9.996], [-0.007, 5.609, 10.106], [-8.028, 11.303, 10.109], [-5.988, 7.054, 10.029], [-6.031, 12.785, 10.044], [-9.956, 12.821, 10.158], [-4.13, 9.976, 11.745], [-7.766, 15.705, 11.778], [-4.15, 4.234, 12.191], [-7.888, 9.913, 12.225], [-5.849, 14.08, 12.188], [-0.083, 4.616, 12.277], [-1.863, 2.744, 12.432], [-2.21, 8.149, 12.477], [-5.992, 7.995, 12.667], [-8.865, 13.93, 13.518], [-11.101, 11.932, 13.544], [-4.318, 11.972, 13.592], [-3.92, 7.535, 14.536], [-6.549, 13.068, 14.593], [-1.166, 1.705, 14.737], [-7.15, 10.56, 15.339], [2.305, 4.834, 15.446], [-10.107, 9.924, 15.49], [-0.634, 4.216, 15.642], [-3.418, 9.99, 15.62], [-4.458, 5.061, 15.58], [-5.901, 7.903, 16.367], [-2.008, 7.044, 16.406], [0.834, 7.859, 16.428], [-8.409, 13.379, 16.656], [-4.776, 12.741, 16.69], [0.672, 1.431, 16.718], [-2.559, 4.634, 17.705], [-5.217, 10.222, 17.755], [-7.911, 15.904, 17.683], [-4.906, 5.712, 18.683], [-7.502, 11.339, 18.808], [1.845, 5.718, 18.708], [-0.269, 3.5, 18.83], [-2.9, 9.064, 18.692], [-5.642, 14.8, 18.766], [-1.622, 6.293, 19.727], [-4.336, 11.947, 19.794], [-11.004, 11.968, 19.777], [0.545, 8.455, 19.57], [-6.21, 8.472, 19.669], [-8.848, 14.221, 19.78], [-3.931, 7.383, 20.768], [-6.595, 13.05, 20.892], [-1.205, 1.767, 20.916], [-0.659, 4.345, 22.036], [-3.468, 9.914, 21.907], [-10.133, 9.882, 21.896], [-4.508, 4.905, 21.921], [-7.214, 10.6, 22.086], [2.343, 4.929, 22.081], [0.818, 7.874, 22.799], [-5.888, 7.721, 22.824], [-8.475, 13.408, 23.031], [-2.197, 7.16, 22.896], [-4.823, 12.689, 23.035], [0.568, 1.486, 23.069]]}, "structure_relaxed_in_r2scan": {"lattice_angstrom": [[4.007, 5.667, 0.0], [-12.022, 11.334, 0.0], [-2.13, 0.668, 40.621]], "species": ["Pd", "Pd", "Pd", "Pd", "Sn", "Sn", "Sn", "Sn", "Sn", "Sn", "Sn", "Sn", "Sn", "Sn", "Sn", "Se", "Pd", "Zn", "Se", "Se", "Zn", "Zn", "Se", "Zn", "Zn", "Se", "Se", "Se", "Se", "Se", "Se", "Zn", "Se", "Zn", "Zn", "Zn", "Zn", "Zn", "Zn", "Zn", "Zn", "Zn", "Se", "Se", "Se", "Se", "Se", "Se", "Se", "Se", "Se", "Se", "Zn", "Zn", "Zn", "Zn", "Zn", "Se", "Se", "Se", "Se", "Se", "Zn", "Zn", "Zn", "Zn", "Zn", "Se", "Se", "Se", "Se", "Se", "Zn", "Zn", "Zn", "Zn", "Zn", "Se", "Se", "Se", "Se", "Se", "Zn", "Zn", "Zn", "Zn", "Zn", "Se", "Se", "Se", "Se", "Se", "Zn", "Zn", "Zn", "Zn", "Zn", "Se", "Se", "Se", "Se", "Se", "Zn", "Zn", "Zn", "Zn", "Zn", "Se", "Se", "Se", "Se", "Se", "Zn", "Zn", "Zn", "Zn", "Zn", "Se", "Se", "Se", "Se", "Se", "Zn", "Zn", "Zn", "Zn", "Zn", "Zn", "Zn", "Zn", "Se", "Se", "Zn", "Zn", "Se", "Se", "Se", "Se", "Se", "Se", "Se", "Zn", "Se", "Sn", "Sn", "Sn", "Sn", "Sn", "Sn", "Pd", "Pd", "Pd", "Sn", "Sn", "Sn", "Sn", "Sn", "Sn", "Sn", "Sn", "Sn", "Sn", "Sn", "Sn", "Pd", "Pd", "Pd", "Sn", "Sn", "Sn", "Sn", "Sn", "Sn", "Sn", "Sn", "Sn", "Sn", "Sn", "Sn", "Pd", "Pd", "Pd", "Sn", "Sn", "Sn", "Sn", "Sn", "Sn", "Sn", "Sn", "Sn", "Sn", "Sn", "Sn"], "cartesian_positions_angstrom": [[-3.219, 9.421, -16.493], [-0.468, 3.855, -16.414], [-9.481, 9.544, -16.372], [2.007, 5.252, -16.217], [-6.695, 8.947, -15.775], [-0.737, 8.59, -15.767], [-2.765, 4.948, -15.56], [-10.229, 13.927, -15.298], [-7.771, 15.818, -15.065], [-4.027, 11.022, -14.534], [-6.064, 13.072, -14.524], [-1.178, 1.761, -14.513], [-8.392, 11.194, -14.349], [-3.123, 7.537, -14.307], [0.038, 5.826, -14.35], [-5.949, 7.074, -13.866], [-10.832, 12.117, -13.514], [-10.001, 14.178, -12.157], [-4.043, 4.24, -12.187], [-7.971, 15.646, -12.029], [-6.025, 14.161, -12.021], [-2.038, 2.871, -12.074], [-4.06, 9.979, -11.953], [-2.025, 8.54, -11.94], [-6.021, 8.474, -11.879], [-7.999, 9.892, -11.943], [0.02, 4.292, -11.992], [-10.006, 12.796, -10.059], [2.021, 7.111, -10.056], [-2.041, 7.035, -10.022], [-6.027, 12.771, -10.009], [-4.003, 5.519, -10.113], [-5.972, 7.032, -9.94], [-8.001, 17.04, -10.001], [-4.019, 11.399, -9.955], [-8.034, 11.368, -9.981], [0.019, 5.709, -10.0], [-2.006, 8.477, -8.028], [-10.016, 14.176, -8.019], [-2.001, 2.832, -8.023], [-6.016, 14.184, -8.003], [-6.0, 8.504, -7.994], [-4.003, 9.914, -8.008], [-8.013, 15.601, -8.018], [-4.012, 4.228, -8.018], [-8.01, 9.917, -8.01], [0.003, 4.258, -8.016], [-6.011, 12.751, -6.011], [-2.004, 7.084, -6.011], [-6.011, 7.084, -6.011], [-10.018, 12.751, -6.011], [2.004, 7.084, -6.011], [-8.014, 11.334, -6.011], [-4.007, 5.667, -6.011], [-4.007, 11.334, -6.011], [0.0, 0.0, -6.011], [0.0, 5.667, -6.011], [-8.014, 9.918, -4.007], [-4.007, 4.25, -4.007], [-4.007, 9.918, -4.007], [-8.014, 15.585, -4.007], [0.0, 4.25, -4.007], [-6.011, 14.168, -4.007], [-2.004, 8.501, -4.007], [-6.011, 8.501, -4.007], [2.004, 2.834, -4.007], [-2.004, 2.834, -4.007], [-6.011, 12.751, -2.004], [-2.004, 7.084, -2.004], [-6.011, 7.084, -2.004], [-10.018, 12.751, -2.004], [2.004, 7.084, -2.004], [-8.014, 11.334, -2.004], [-4.007, 5.667, -2.004], [-4.007, 11.334, -2.004], [0.0, 0.0, -2.004], [0.0, 5.667, -2.004], [-8.014, 9.918, 0.0], [-4.007, 4.25, 0.0], [-4.007, 9.918, 0.0], [-8.014, 15.585, 0.0], [0.0, 4.25, 0.0], [-6.011, 14.168, 0.0], [-2.004, 8.501, 0.0], [-6.011, 8.501, 0.0], [2.004, 2.834, 0.0], [-2.004, 2.834, 0.0], [-6.011, 12.751, 2.004], [-2.004, 7.084, 2.004], [-6.011, 7.084, 2.004], [-10.018, 12.751, 2.004], [2.004, 7.084, 2.004], [-8.014, 11.334, 2.004], [-4.007, 5.667, 2.004], [-4.007, 11.334, 2.004], [0.0, 0.0, 2.004], [0.0, 5.667, 2.004], [-8.014, 9.918, 4.007], [-4.007, 4.25, 4.007], [-4.007, 9.918, 4.007], [-8.014, 15.585, 4.007], [0.0, 4.25, 4.007], [-6.011, 14.168, 4.007], [-2.004, 8.501, 4.007], [-6.011, 8.501, 4.007], [2.004, 2.834, 4.007], [-2.004, 2.834, 4.007], [-6.011, 12.751, 6.011], [-2.004, 7.084, 6.011], [-6.011, 7.084, 6.011], [-10.018, 12.751, 6.011], [2.004, 7.084, 6.011], [-8.014, 11.334, 6.011], [-4.007, 5.667, 6.011], [-4.007, 11.334, 6.011], [0.0, 0.0, 6.011], [0.0, 5.667, 6.011], [-4.013, 9.892, 7.933], [-8.025, 15.574, 7.956], [-4.023, 4.214, 7.996], [0.035, 4.254, 8.031], [-8.014, 9.922, 8.039], [-1.975, 2.868, 7.997], [-6.032, 8.517, 8.016], [-6.012, 14.18, 8.025], [-2.024, 8.49, 8.009], [-9.997, 14.093, 8.091], [-11.914, 11.501, 9.778], [-4.038, 11.432, 9.797], [-4.067, 5.512, 10.052], [2.006, 7.108, 9.993], [-2.081, 7.014, 9.97], [-0.014, 5.6, 10.091], [-8.027, 11.281, 10.112], [-5.986, 7.056, 10.024], [-6.036, 12.774, 10.026], [-9.94, 12.82, 10.148], [-4.141, 9.954, 11.707], [-7.791, 15.686, 11.773], [-4.135, 4.224, 12.172], [-7.915, 9.88, 12.204], [-5.879, 14.056, 12.186], [-0.073, 4.599, 12.245], [-1.857, 2.741, 12.405], [-2.218, 8.16, 12.443], [-6.038, 7.972, 12.641], [-8.87, 13.922, 13.534], [-11.11, 11.923, 13.525], [-4.332, 11.954, 13.552], [-3.959, 7.56, 14.49], [-6.557, 13.065, 14.595], [-1.178, 1.705, 14.716], [-7.113, 10.567, 15.491], [2.29, 4.833, 15.528], [-10.121, 9.942, 15.526], [-0.694, 4.244, 15.677], [-3.433, 10.011, 15.623], [-4.441, 5.072, 15.647], [-5.864, 7.868, 16.418], [-2.04, 7.074, 16.355], [0.834, 7.857, 16.412], [-8.403, 13.389, 16.661], [-4.772, 12.772, 16.66], [0.65, 1.459, 16.704], [-2.552, 4.655, 17.748], [-5.218, 10.247, 17.769], [-7.882, 15.916, 17.671], [-4.906, 5.721, 18.732], [-7.534, 11.36, 18.833], [1.856, 5.694, 18.757], [-0.245, 3.474, 18.813], [-2.892, 9.009, 18.688], [-5.613, 14.773, 18.799], [-1.614, 6.262, 19.801], [-4.334, 11.926, 19.816], [-10.985, 11.926, 19.814], [0.522, 8.43, 19.562], [-6.219, 8.492, 19.729], [-8.87, 14.236, 19.79], [-3.92, 7.389, 20.824], [-6.604, 13.057, 20.911], [-1.208, 1.768, 20.915], [-0.703, 4.318, 22.052], [-3.518, 9.923, 21.96], [-10.114, 9.891, 21.938], [-4.516, 4.909, 22.06], [-7.206, 10.587, 22.118], [2.29, 5.014, 22.269], [0.864, 7.917, 22.8], [-5.898, 7.724, 22.815], [-8.479, 13.468, 22.996], [-2.139, 7.098, 22.883], [-4.848, 12.7, 23.019], [0.559, 1.499, 23.087]]}}, {"contact_face": "(001)", "contact_strains_percent": [6.9, -5.6], "area_angstrom2": 113.5, "formula": "Pd13Se66Sn55Zn64", "electron_barrier_eV": 0.89, "hole_barrier_eV": 1.4, "interface_energy_J_per_m2": 0.7, "rough_electron_barriers_at_the_semiconductors_upper_and_lower_faces_from_the_field_in_its_middle_eV": [0.95, 0.84], "k_mesh": [4, 2, 1], "largest_force_eV_per_angstrom": 0.048, "relaxation_settled": true, "thickest_mixed_layer_angstrom": 1.8, "contact_atoms": 68, "contact_atoms_over_3.6_angstrom_from_the_semiconductors": 48, "structure_from_the_learned_potential": {"lattice_angstrom": [[4.007, 5.667, 0.0], [-12.022, 11.334, 0.0], [5.322, -5.847, 41.652]], "species": ["Sn", "Sn", "Sn", "Sn", "Sn", "Sn", "Pd", "Pd", "Pd", "Sn", "Sn", "Sn", "Sn", "Sn", "Sn", "Sn", "Sn", "Se", "Sn", "Zn", "Se", "Zn", "Zn", "Se", "Zn", "Se", "Se", "Se", "Se", "Se", "Se", "Se", "Zn", "Se", "Zn", "Zn", "Zn", "Zn", "Zn", "Zn", "Zn", "Zn", "Zn", "Se", "Se", "Se", "Se", "Se", "Se", "Se", "Se", "Se", "Se", "Zn", "Zn", "Zn", "Zn", "Zn", "Se", "Se", "Se", "Se", "Se", "Zn", "Zn", "Zn", "Zn", "Zn", "Se", "Se", "Se", "Se", "Se", "Zn", "Zn", "Zn", "Zn", "Zn", "Se", "Se", "Se", "Se", "Se", "Zn", "Zn", "Zn", "Zn", "Zn", "Se", "Se", "Se", "Se", "Se", "Zn", "Zn", "Zn", "Zn", "Zn", "Se", "Se", "Se", "Se", "Se", "Zn", "Zn", "Zn", "Zn", "Zn", "Se", "Se", "Se", "Se", "Se", "Zn", "Zn", "Zn", "Zn", "Zn", "Se", "Se", "Se", "Se", "Se", "Zn", "Zn", "Zn", "Zn", "Zn", "Zn", "Zn", "Zn", "Se", "Se", "Zn", "Zn", "Se", "Se", "Se", "Se", "Zn", "Zn", "Zn", "Se", "Se", "Se", "Se", "Zn", "Zn", "Sn", "Sn", "Sn", "Sn", "Pd", "Sn", "Sn", "Sn", "Sn", "Sn", "Sn", "Pd", "Pd", "Pd", "Sn", "Sn", "Sn", "Sn", "Sn", "Sn", "Sn", "Sn", "Sn", "Sn", "Sn", "Sn", "Pd", "Pd", "Pd", "Sn", "Sn", "Sn", "Sn", "Sn", "Sn", "Sn", "Sn", "Sn", "Sn", "Sn", "Sn", "Pd", "Pd", "Pd", "Sn", "Sn", "Sn", "Sn", "Sn", "Sn"], "cartesian_positions_angstrom": [[-2.088, 10.328, -17.042], [0.397, 4.841, -17.308], [-9.333, 13.276, -16.993], [-6.614, 7.647, -17.057], [-0.082, 7.778, -16.805], [-8.701, 10.275, -16.666], [-7.065, 14.665, -16.201], [-4.257, 8.904, -16.098], [-1.828, 3.504, -16.048], [-6.819, 12.23, -15.065], [-3.74, 5.06, -14.819], [-2.253, 7.764, -14.619], [-7.906, 16.578, -14.603], [-4.064, 11.115, -14.552], [-0.413, 5.27, -14.438], [1.944, 7.14, -14.308], [-5.67, 7.341, -14.26], [-10.019, 12.784, -14.207], [-5.907, 13.868, -12.437], [-10.067, 14.054, -12.114], [-7.97, 10.051, -12.185], [-1.991, 8.602, -12.096], [-2.075, 2.709, -11.972], [-8.045, 15.528, -12.027], [-6.014, 8.625, -11.943], [-0.054, 4.133, -11.966], [-3.948, 4.29, -12.077], [-4.002, 10.052, -11.967], [-1.987, 7.136, -10.1], [-10.018, 12.718, -10.053], [-5.982, 7.13, -10.01], [1.986, 7.01, -9.976], [-8.042, 11.256, -10.06], [-6.037, 12.744, -9.942], [-0.038, 5.644, -10.009], [-3.976, 5.71, -10.047], [-8.003, 16.977, -10.0], [-3.981, 11.409, -9.932], [-10.036, 14.143, -8.026], [-1.979, 8.493, -8.025], [-2.019, 2.824, -8.003], [-5.995, 8.514, -7.986], [-6.013, 14.206, -7.964], [-3.999, 4.269, -8.052], [-0.017, 4.232, -8.017], [-8.008, 9.916, -8.019], [-8.033, 15.57, -8.013], [-3.985, 9.916, -8.006], [-6.011, 12.751, -6.011], [-2.004, 7.084, -6.011], [-6.011, 7.084, -6.011], [-10.018, 12.751, -6.011], [2.004, 7.084, -6.011], [-8.014, 11.334, -6.011], [-4.007, 5.667, -6.011], [-4.007, 11.334, -6.011], [-0.0, 0.0, -6.011], [-0.0, 5.667, -6.011], [-8.014, 9.918, -4.007], [-4.007, 4.25, -4.007], [-4.007, 9.918, -4.007], [-8.014, 15.585, -4.007], [-0.0, 4.25, -4.007], [-6.011, 14.168, -4.007], [-2.004, 8.501, -4.007], [-6.011, 8.501, -4.007], [2.004, 2.834, -4.007], [-2.004, 2.834, -4.007], [-6.011, 12.751, -2.004], [-2.004, 7.084, -2.004], [-6.011, 7.084, -2.004], [-10.018, 12.751, -2.004], [2.004, 7.084, -2.004], [-8.014, 11.334, -2.004], [-4.007, 5.667, -2.004], [-4.007, 11.334, -2.004], [-0.0, 0.0, -2.004], [-0.0, 5.667, -2.004], [-8.014, 9.918, -0.0], [-4.007, 4.25, -0.0], [-4.007, 9.918, -0.0], [-8.014, 15.585, -0.0], [-0.0, 4.25, -0.0], [-6.011, 14.168, 0.0], [-2.004, 8.501, 0.0], [-6.011, 8.501, 0.0], [2.004, 2.834, 0.0], [-2.004, 2.834, 0.0], [-6.011, 12.751, 2.004], [-2.004, 7.084, 2.004], [-6.011, 7.084, 2.004], [-10.018, 12.751, 2.004], [2.004, 7.084, 2.004], [-8.014, 11.334, 2.004], [-4.007, 5.667, 2.004], [-4.007, 11.334, 2.004], [-0.0, 0.0, 2.004], [-0.0, 5.667, 2.004], [-8.014, 9.918, 4.007], [-4.007, 4.25, 4.007], [-4.007, 9.918, 4.007], [-8.014, 15.585, 4.007], [-0.0, 4.25, 4.007], [-6.011, 14.168, 4.007], [-2.004, 8.501, 4.007], [-6.011, 8.501, 4.007], [2.004, 2.834, 4.007], [-2.004, 2.834, 4.007], [-6.011, 12.751, 6.011], [-2.004, 7.084, 6.011], [-6.011, 7.084, 6.011], [-10.018, 12.751, 6.011], [2.004, 7.084, 6.011], [-8.014, 11.334, 6.011], [-4.007, 5.667, 6.011], [-4.007, 11.334, 6.011], [-0.0, 0.0, 6.011], [0.0, 5.667, 6.011], [-4.006, 9.904, 7.989], [-8.017, 15.584, 8.017], [-0.014, 4.233, 8.027], [-3.996, 4.258, 8.029], [-8.013, 9.932, 8.04], [-6.019, 8.524, 7.968], [-2.012, 2.824, 8.0], [-10.017, 14.165, 8.004], [-6.015, 14.176, 8.015], [-1.983, 8.486, 8.039], [-4.066, 11.403, 9.907], [-8.022, 17.012, 10.006], [-3.963, 5.715, 9.997], [-6.02, 7.038, 9.912], [1.956, 7.014, 9.97], [-7.956, 11.334, 10.059], [-0.042, 5.596, 10.07], [-9.988, 12.704, 9.99], [-6.026, 12.84, 10.093], [-1.968, 7.127, 10.118], [-4.085, 9.873, 11.814], [-9.976, 14.196, 11.894], [-2.095, 2.739, 11.944], [-6.039, 8.368, 11.914], [-0.062, 4.1, 12.036], [-3.962, 4.353, 12.046], [-8.041, 15.703, 12.069], [-7.931, 9.905, 12.1], [-1.974, 8.609, 12.121], [-6.026, 14.267, 12.136], [0.92, 7.15, 14.146], [-5.777, 6.963, 14.182], [-9.272, 12.954, 14.282], [-4.182, 10.853, 14.333], [0.15, 4.604, 14.582], [-5.97, 13.281, 14.629], [2.841, 4.769, 14.749], [-3.554, 5.151, 14.753], [-2.526, 7.902, 14.687], [-7.34, 10.509, 14.846], [-0.174, 1.937, 15.116], [-5.046, 8.858, 15.988], [-2.32, 3.278, 16.167], [-7.877, 14.342, 16.255], [-7.472, 7.521, 16.783], [-9.605, 10.017, 16.926], [-0.645, 7.667, 16.946], [-0.111, 4.767, 17.186], [-2.789, 10.186, 17.14], [-10.044, 12.921, 17.29], [-3.384, 4.594, 18.309], [-8.909, 15.899, 18.225], [-6.113, 10.13, 18.184], [-1.243, 1.822, 18.197], [-6.726, 13.015, 18.314], [-4.033, 7.481, 18.202], [-1.704, 8.859, 19.281], [0.932, 3.224, 19.28], [-8.419, 8.769, 19.137], [-1.164, 4.693, 20.464], [-10.565, 10.231, 20.275], [-3.867, 10.318, 20.346], [0.45, 7.468, 20.37], [-8.976, 13.008, 20.401], [-6.247, 7.397, 20.323], [-0.303, 1.721, 21.364], [-5.507, 13.054, 21.389], [-2.913, 7.402, 21.358], [-4.527, 4.682, 21.471], [2.146, 4.648, 21.41], [-7.224, 10.308, 21.245], [-2.393, 3.241, 22.543], [-7.722, 14.454, 22.458], [-5.091, 8.827, 22.447], [-0.613, 7.474, 23.459], [-10.054, 13.041, 23.408], [-7.344, 7.468, 23.638], [-0.156, 4.59, 23.625], [-9.466, 10.2, 23.355], [-2.843, 10.244, 23.475]]}, "structure_relaxed_in_r2scan": {"lattice_angstrom": [[4.007, 5.667, 0.0], [-12.022, 11.334, 0.0], [5.291, -5.829, 41.711]], "species": ["Sn", "Sn", "Sn", "Sn", "Sn", "Sn", "Pd", "Pd", "Pd", "Sn", "Sn", "Sn", "Sn", "Sn", "Sn", "Sn", "Sn", "Se", "Sn", "Zn", "Se", "Zn", "Zn", "Se", "Zn", "Se", "Se", "Se", "Se", "Se", "Se", "Se", "Zn", "Se", "Zn", "Zn", "Zn", "Zn", "Zn", "Zn", "Zn", "Zn", "Zn", "Se", "Se", "Se", "Se", "Se", "Se", "Se", "Se", "Se", "Se", "Zn", "Zn", "Zn", "Zn", "Zn", "Se", "Se", "Se", "Se", "Se", "Zn", "Zn", "Zn", "Zn", "Zn", "Se", "Se", "Se", "Se", "Se", "Zn", "Zn", "Zn", "Zn", "Zn", "Se", "Se", "Se", "Se", "Se", "Zn", "Zn", "Zn", "Zn", "Zn", "Se", "Se", "Se", "Se", "Se", "Zn", "Zn", "Zn", "Zn", "Zn", "Se", "Se", "Se", "Se", "Se", "Zn", "Zn", "Zn", "Zn", "Zn", "Se", "Se", "Se", "Se", "Se", "Zn", "Zn", "Zn", "Zn", "Zn", "Se", "Se", "Se", "Se", "Se", "Zn", "Zn", "Zn", "Zn", "Zn", "Zn", "Zn", "Zn", "Se", "Se", "Zn", "Zn", "Se", "Se", "Se", "Se", "Zn", "Zn", "Zn", "Se", "Se", "Se", "Se", "Zn", "Zn", "Sn", "Sn", "Sn", "Sn", "Pd", "Sn", "Sn", "Sn", "Sn", "Sn", "Sn", "Pd", "Pd", "Pd", "Sn", "Sn", "Sn", "Sn", "Sn", "Sn", "Sn", "Sn", "Sn", "Sn", "Sn", "Sn", "Pd", "Pd", "Pd", "Sn", "Sn", "Sn", "Sn", "Sn", "Sn", "Sn", "Sn", "Sn", "Sn", "Sn", "Sn", "Pd", "Pd", "Pd", "Sn", "Sn", "Sn", "Sn", "Sn", "Sn"], "cartesian_positions_angstrom": [[-2.078, 10.31, -17.047], [0.363, 4.852, -17.381], [-9.35, 13.238, -17.008], [-6.595, 7.63, -17.084], [-0.09, 7.78, -16.817], [-8.673, 10.256, -16.708], [-7.056, 14.671, -16.196], [-4.264, 8.912, -16.113], [-1.818, 3.456, -16.072], [-6.865, 12.23, -15.064], [-3.749, 5.031, -14.805], [-2.239, 7.758, -14.653], [-7.896, 16.587, -14.585], [-4.101, 11.075, -14.523], [-0.424, 5.236, -14.436], [1.948, 7.121, -14.29], [-5.716, 7.326, -14.285], [-10.036, 12.807, -14.207], [-5.891, 13.891, -12.45], [-10.068, 14.066, -12.114], [-7.961, 10.075, -12.195], [-1.98, 8.602, -12.116], [-2.06, 2.689, -11.975], [-8.038, 15.536, -12.007], [-6.018, 8.613, -11.97], [-0.042, 4.146, -11.93], [-3.937, 4.285, -12.048], [-4.001, 10.034, -11.941], [-1.981, 7.143, -10.094], [-10.013, 12.723, -10.044], [-5.985, 7.134, -10.009], [1.995, 7.021, -9.949], [-8.04, 11.251, -10.066], [-6.041, 12.749, -9.948], [-0.033, 5.662, -10.004], [-3.973, 5.722, -10.057], [-8.001, 16.989, -9.996], [-3.988, 11.414, -9.94], [-10.035, 14.146, -8.036], [-1.979, 8.498, -8.038], [-2.018, 2.836, -8.004], [-5.993, 8.515, -7.999], [-6.015, 14.201, -7.977], [-3.999, 4.28, -8.046], [-0.012, 4.239, -8.006], [-8.008, 9.916, -8.01], [-8.031, 15.572, -8.003], [-3.985, 9.922, -8.0], [-6.011, 12.751, -6.011], [-2.004, 7.084, -6.011], [-6.011, 7.084, -6.011], [-10.018, 12.751, -6.011], [2.004, 7.084, -6.011], [-8.014, 11.334, -6.011], [-4.007, 5.667, -6.011], [-4.007, 11.334, -6.011], [0.0, 0.0, -6.011], [0.0, 5.667, -6.011], [-8.014, 9.918, -4.007], [-4.007, 4.25, -4.007], [-4.007, 9.918, -4.007], [-8.014, 15.585, -4.007], [0.0, 4.25, -4.007], [-6.011, 14.168, -4.007], [-2.004, 8.501, -4.007], [-6.011, 8.501, -4.007], [2.004, 2.834, -4.007], [-2.004, 2.834, -4.007], [-6.011, 12.751, -2.004], [-2.004, 7.084, -2.004], [-6.011, 7.084, -2.004], [-10.018, 12.751, -2.004], [2.004, 7.084, -2.004], [-8.014, 11.334, -2.004], [-4.007, 5.667, -2.004], [-4.007, 11.334, -2.004], [0.0, 0.0, -2.004], [0.0, 5.667, -2.004], [-8.014, 9.918, 0.0], [-4.007, 4.25, 0.0], [-4.007, 9.918, 0.0], [-8.014, 15.585, 0.0], [0.0, 4.25, 0.0], [-6.011, 14.168, 0.0], [-2.004, 8.501, 0.0], [-6.011, 8.501, 0.0], [2.004, 2.834, 0.0], [-2.004, 2.834, 0.0], [-6.011, 12.751, 2.004], [-2.004, 7.084, 2.004], [-6.011, 7.084, 2.004], [-10.018, 12.751, 2.004], [2.004, 7.084, 2.004], [-8.014, 11.334, 2.004], [-4.007, 5.667, 2.004], [-4.007, 11.334, 2.004], [0.0, 0.0, 2.004], [0.0, 5.667, 2.004], [-8.014, 9.918, 4.007], [-4.007, 4.25, 4.007], [-4.007, 9.918, 4.007], [-8.014, 15.585, 4.007], [0.0, 4.25, 4.007], [-6.011, 14.168, 4.007], [-2.004, 8.501, 4.007], [-6.011, 8.501, 4.007], [2.004, 2.834, 4.007], [-2.004, 2.834, 4.007], [-6.011, 12.751, 6.011], [-2.004, 7.084, 6.011], [-6.011, 7.084, 6.011], [-10.018, 12.751, 6.011], [2.004, 7.084, 6.011], [-8.014, 11.334, 6.011], [-4.007, 5.667, 6.011], [-4.007, 11.334, 6.011], [0.0, 0.0, 6.011], [0.0, 5.667, 6.011], [-4.003, 9.908, 7.978], [-8.016, 15.584, 8.007], [-0.01, 4.238, 8.02], [-3.99, 4.258, 8.016], [-8.01, 9.938, 8.026], [-6.018, 8.531, 7.973], [-2.007, 2.826, 8.005], [-10.018, 14.166, 8.016], [-6.012, 14.178, 8.028], [-1.98, 8.492, 8.047], [-4.07, 11.417, 9.9], [-8.013, 17.008, 10.007], [-3.95, 5.728, 9.983], [-6.01, 7.034, 9.892], [1.967, 7.007, 9.945], [-7.942, 11.339, 10.056], [-0.043, 5.603, 10.071], [-9.985, 12.707, 9.992], [-6.022, 12.854, 10.097], [-1.961, 7.137, 10.107], [-4.08, 9.864, 11.768], [-9.979, 14.207, 11.9], [-2.08, 2.716, 11.934], [-6.036, 8.342, 11.92], [-0.063, 4.112, 12.024], [-3.943, 4.339, 11.996], [-8.034, 15.7, 12.061], [-7.917, 9.905, 12.048], [-1.97, 8.618, 12.131], [-6.005, 14.278, 12.177], [0.903, 7.167, 14.154], [-5.769, 6.922, 14.177], [-9.241, 12.937, 14.334], [-4.196, 10.832, 14.295], [0.178, 4.598, 14.574], [-5.895, 13.312, 14.693], [2.845, 4.768, 14.738], [-3.541, 5.123, 14.69], [-2.503, 7.894, 14.686], [-7.304, 10.467, 14.846], [-0.18, 1.95, 15.049], [-5.024, 8.823, 15.981], [-2.331, 3.279, 16.171], [-7.868, 14.382, 16.272], [-7.504, 7.519, 16.79], [-9.577, 10.023, 16.944], [-0.686, 7.66, 16.976], [-0.103, 4.755, 17.183], [-2.771, 10.176, 17.128], [-10.038, 12.911, 17.312], [-3.423, 4.598, 18.306], [-8.935, 15.923, 18.219], [-6.116, 10.12, 18.14], [-1.234, 1.818, 18.178], [-6.715, 12.986, 18.275], [-3.999, 7.505, 18.22], [-1.714, 8.842, 19.342], [0.914, 3.234, 19.293], [-8.442, 8.766, 19.156], [-1.235, 4.673, 20.484], [-10.646, 10.234, 20.316], [-3.954, 10.324, 20.365], [0.542, 7.476, 20.393], [-8.908, 13.006, 20.384], [-6.232, 7.432, 20.326], [-0.239, 1.722, 21.386], [-5.426, 13.064, 21.433], [-2.903, 7.366, 21.402], [-4.615, 4.67, 21.476], [2.068, 4.657, 21.405], [-7.278, 10.342, 21.264], [-2.434, 3.234, 22.568], [-7.737, 14.443, 22.49], [-5.098, 8.825, 22.46], [-0.656, 7.489, 23.511], [-10.05, 13.073, 23.444], [-7.298, 7.446, 23.734], [-0.232, 4.604, 23.677], [-9.473, 10.208, 23.396], [-2.879, 10.236, 23.512]]}}], "notes_on_the_results": {"notes": ["in cell 1 the two interfaces together are rich in the semiconductor's anions, as the search could choose among a face's endings and add atoms; a real contact with fewer to draw on could have another barrier", "in 1 of its 2 cells the two crystals have mixed, so the interface isn't abrupt: the barrier there is that of the mixed layer found, and not of the contact's own crystal and face, and the interface energy includes the heat of that reaction, as far as this thin cell and short search let it go", "the search could add or remove atoms at the chemical potentials given, as if from a reservoir, and the interface energy includes what that gained; had the two crystals been their only source, with pure elements left over, the same cells would give 0.90 J/m², or less if those elements reacted in turn", "the calculated gap is 0.2 to 0.4 eV narrower than the measured one"]}, "run_times": ["structure search with the learned potential PET-MAD, 3 runs (185 to 216 atoms): 747 to 993 s each on 16 vCPUs (AMD EPYC).", "structure search with the learned potential PET-MAD, 2 runs (194 to 198 atoms): 1,328 to 1,385 s each on 16 vCPUs (AMD EPYC).", "r²SCAN relaxation of a contact's cell in our DFT code, 2 runs (194 to 198 atoms): 264 to 279 s each on 32 vCPUs (Intel Xeon).", "r²SCAN single point of a contact's cell in our DFT code, 2 runs (194 to 198 atoms): 132 to 215 s each on 60 vCPUs (Intel Xeon).", "r²SCAN single point of the bulk semiconductor in our DFT code (2 atoms): 6 s on 16 vCPUs (Intel Xeon).", "r²SCAN single points of the bulk references in our DFT code, 5 runs (1 to 10 atoms): 3 to 10 s each on 8 vCPUs (AMD EPYC, Intel Xeon).", "r²SCAN single points of the bulk references in our DFT code (2 atoms): 4 s on 16 vCPUs (AMD EPYC)."]}